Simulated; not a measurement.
{"title": "Sc dissolved in RuAl", "series": ["Guests in RuAl, on the Al site", "Guests in RuAl, on the Ru site", "Sc in intermetallic compounds, on a host atom's site"], "method": "Plane-wave PAW DFT in our DFT code, in a neutral periodic cell of the ideal crystal, of fixed size, at 0 K, with no zero-point energy or spin–orbit coupling. The learned potential PET-MAD-S 1.6 proposed starting structures, and gives none of the values. r²SCAN relaxed them with quicker settings: a 2×2×2 k-mesh, a smearing of 0.2 eV, coarser grids, larger cores for a host's late metals, and plane waves that fade out around 390 eV. r²SCAN's energies are single points at those structures, on a 5×5×5 mesh (interpolated from a coarser one) with that cutoff at 450 eV and a search for lower electronic and magnetic states, and are extrapolated from a smearing of 0.1 eV to none. PBEsol, RPBE and optB86b-vdW gave single points on the coarse mesh, with spin only where r²SCAN has moments and with those structures stretched to each one's own lattice, and take r²SCAN's correction for the mesh.", "definitions": "A solution energy is that of putting one guest atom in the crystal, and is positive where that costs energy. The guest comes from hexagonal close-packed Sc. A removed host atom goes to a reservoir at either of two limits. Each is where the host meets that pure element (hexagonal close-packed Ru; face-centred cubic Al) or, if that comes first, where the other element's vacancies cost nothing. Each method has its own limits, which are named as in r²SCAN. These are outer bounds, which ignore antisites, the host's other compounds and any that the guest would form. A relaxation volume is by how much the defect would swell a free crystal, from the cell's pressure. The strain energy is roughly what that swelling would take off the solution energy, and hasn't been taken off. A route's highest saddle includes the making of any vacancy, and so is its activation energy in equilibrium, along its easiest direction. Routes and sites that aren't listed aren't compared, and may be lower.", "known_errors": "These solution energies haven't been checked against measurements. In compounds, activation energies were on average 51% off the measured ones, and 9 of 10 were too high. That misses our mark for the values. In tests, a final mesh 1.6 times as dense moved 9 solution energies by 0.03 eV on average (0.9% of their size, and 0.06 eV at most). Cells of twice the size moved 15 solution energies by 0.05 eV on average (1.4% of their size, and 0.19 eV at most). VASP in our DFT code's place moved 9 solution energies by 0.01 eV on average (0.3% of their size, and 0.03 eV at most).", "doubts": ["Some of these results are doubtful; see the notes after them."], "host": {"name": "RuAl", "structure": "CsCl type", "space_group": "Pm-3m (221)", "r²SCAN lattice constants, Å": [2.983, 2.983, 2.983], "r²SCAN bulk modulus, GPa": 220, "supercell": "108 sites, at least 12.66 Å from their images", "formation energy, eV per atom": {"r²SCAN": -0.71, "PBEsol": -0.63, "RPBE": -0.63, "optB86b-vdW": -0.63}, "r²SCAN mean Bader charges, e": {"Ru": -2.12, "Al": 2.12}, "r²SCAN chemical potentials, in eV from the pure elements'": {"Ru-rich": {"Ru": 0.0, "Al": -1.42}, "Al-rich": {"Ru": -1.42, "Al": 0.0}}}, "sites": {"on the Ru site": {"solution energy, eV": {"against pure Ru": {"r²SCAN": 0.24, "PBEsol": 0.37, "RPBE": 0.33, "optB86b-vdW": 0.24}, "Ru-rich": {"r²SCAN": 0.24, "PBEsol": 0.37, "RPBE": 0.33, "optB86b-vdW": 0.24}, "Al-rich": {"r²SCAN": -1.19, "PBEsol": -0.89, "RPBE": -0.93, "optB86b-vdW": -1.01}}, "agreement": "r²SCAN, PBEsol, RPBE and optB86b-vdW put its value against pure Ru from 0.24 to 0.37 eV, a spread of 54% of r²SCAN's value.", "in r²SCAN": {"guest's nearest atoms' distances, Å": {"Al": [2.77, 2.77, 2.77, 2.77, 2.77, 2.77, 2.77, 2.77], "Ru": [2.88, 2.88, 2.88, 2.89, 2.89, 2.9]}, "guest's Bader charge, e": 1.42, "guest's Bader volume, Å³": 9.9, "guest's moment, μB": 0.0, "relaxation volume, Å³": 9.0, "those distances in the perfect crystal, Å": {"Al": [2.58, 2.58, 2.58, 2.58, 2.58, 2.58, 2.58, 2.58], "Ru": [2.98, 2.98, 2.98, 2.98, 2.98, 2.98]}, "guest's distance from the site, Å": 0.0, "largest move of a host atom, Å": 0.19, "strain energy of the fixed cell, eV": 0.04, "atoms around the guest (x y z from it, Å)": "Al 1.60 -1.60 1.60; Al -1.60 -1.60 1.60; Al -1.60 1.60 -1.60; Al 1.60 -1.60 -1.60; Al 1.60 1.60 -1.60; Al 1.60 1.60 1.60; Al -1.60 -1.60 -1.60; Al -1.60 1.60 1.60; Ru 2.88 0.00 0.00; Ru -2.88 0.00 0.00; Ru 0.00 2.88 0.00; Ru 0.00 -2.89 0.00; Ru 0.00 0.00 -2.89; Ru 0.00 0.00 2.90"}}, "on the Al site": {"solution energy, eV": {"against pure Al": {"r²SCAN": 0.36, "PBEsol": 0.32, "RPBE": 0.37, "optB86b-vdW": 0.2}, "Ru-rich": {"r²SCAN": -1.07, "PBEsol": -0.93, "RPBE": -0.9, "optB86b-vdW": -1.05}, "Al-rich": {"r²SCAN": 0.36, "PBEsol": 0.32, "RPBE": 0.37, "optB86b-vdW": 0.2}}, "agreement": "r²SCAN, PBEsol, RPBE and optB86b-vdW put its value against pure Al from 0.20 to 0.37 eV, a spread of 47% of r²SCAN's value.", "in r²SCAN": {"guest's nearest atoms' distances, Å": {"Ru": [2.66, 2.66, 2.66, 2.66, 2.66, 2.66, 2.66, 2.66], "Al": [2.98, 2.98, 2.98, 2.98, 2.99, 2.99]}, "guest's Bader charge, e": 1.5, "guest's Bader volume, Å³": 8.8, "guest's moment, μB": 0.0, "relaxation volume, Å³": 6.2, "those distances in the perfect crystal, Å": {"Ru": [2.58, 2.58, 2.58, 2.58, 2.58, 2.58, 2.58, 2.58], "Al": [2.98, 2.98, 2.98, 2.98, 2.98, 2.98]}, "guest's distance from the site, Å": 0.0, "largest move of a host atom, Å": 0.07, "strain energy of the fixed cell, eV": 0.02, "atoms around the guest (x y z from it, Å)": "Ru -1.53 1.53 -1.54; Ru -1.53 -1.53 -1.54; Ru -1.53 -1.53 1.54; Ru -1.53 1.53 1.54; Ru 1.53 -1.53 1.54; Ru 1.53 -1.53 -1.54; Ru 1.53 1.53 -1.54; Ru 1.53 1.53 1.54; Al 2.98 0.00 0.00; Al -2.98 0.00 0.00; Al 0.00 2.98 0.00; Al 0.00 -2.98 0.00; Al 0.00 0.00 -2.99; Al 0.00 0.00 2.99"}}}, "compared": {"Ru-rich": {"lowest of these sites": {"r²SCAN": "Al site", "PBEsol": "Al site", "RPBE": "Al site", "optB86b-vdW": "Al site"}, "each route's highest saddle over the guest on its lowest site, eV": {"by Ru vacancies": {"r²SCAN": 5.12, "PBEsol": 5.2, "RPBE": 4.78, "optB86b-vdW": 5.0}, "by Al vacancies": {"r²SCAN": 5.68, "PBEsol": 5.74, "RPBE": 5.16, "optB86b-vdW": 5.43}}, "lowest of these routes": {"r²SCAN": "by Ru vacancies", "PBEsol": "by Ru vacancies", "RPBE": "by Ru vacancies", "optB86b-vdW": "by Ru vacancies"}}, "Al-rich": {"lowest of these sites": {"r²SCAN": "Ru site", "PBEsol": "Ru site", "RPBE": "Ru site", "optB86b-vdW": "Ru site"}, "each route's highest saddle over the guest on its lowest site, eV": {"by Ru vacancies": {"r²SCAN": 2.39, "PBEsol": 2.64, "RPBE": 2.27, "optB86b-vdW": 2.45}, "by Al vacancies": {"r²SCAN": 8.64, "PBEsol": 8.2, "RPBE": 7.73, "optB86b-vdW": 7.91}}, "lowest of these routes": {"r²SCAN": "by Ru vacancies", "PBEsol": "by Ru vacancies", "RPBE": "by Ru vacancies", "optB86b-vdW": "by Ru vacancies"}}}, "notes_on_the_results": {"doubts": ["The route by Ru vacancies has doubts, which its own record lists.", "The route by Al vacancies has doubts, which its own record lists."]}, "run_times": ["r²SCAN relaxation of the perfect supercell, in our DFT code (108 atoms): 33 s on 16 vCPUs (AMD EPYC).", "r²SCAN single points at the full cutoff, on the fine mesh with a search for lower electronic states, and on the coarse mesh, in our DFT code (108 atoms): 963 s on 16 vCPUs (AMD EPYC).", "single points in PBEsol, RPBE, optB86b-vdW, in our DFT code (108 atoms): 70 s on 8 vCPUs (AMD EPYC).", "relaxations of a reference crystal or molecule in each functional, in our DFT code, 8 runs (1 to 2 atoms): 5 to 20 s each on 8 vCPUs (AMD EPYC).", "a search for single sites' forms with the learned potential PET-MAD-S 1.6, which only proposes structures, 2 runs (108 atoms): 71 to 76 s each on 4 vCPUs (AMD EPYC).", "r²SCAN relaxations of one site, in our DFT code, 2 runs (108 atoms): 52 to 62 s each on 8 vCPUs (AMD EPYC).", "r²SCAN single points at the full cutoff, on the fine mesh with a search for lower electronic states, and on the coarse mesh, in our DFT code, 2 runs (108 atoms): 43 s each on one H100.", "single points in PBEsol, RPBE, optB86b-vdW, in our DFT code, 2 runs (108 atoms): 11 to 13 s each on one H100."]}